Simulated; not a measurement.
{"formula": "Sc3NTe3", "space_group": "P2_1/c", "property": "relaxed structure and formation energy", "method": {"name": "r²SCAN", "program": "dft", "known_error": "On compounds other than oxides and halides in our tests, it missed measured formation enthalpies by 0.06 eV per atom and volumes by 1.6% on average. Its competing phases and elements may have used any of our builds. Put on one zero, their energies agreed within 0.13 meV per atom in nine of ten, but about one magnetic run in fifty ended in another state."}, "notes": ["A learned potential took the relaxation's first steps, and DFT finished it. No distortion of lower symmetry was looked for, except any that an order of spins or orbitals brings, so the crystal may be unstable against one.", "The values with spin–orbit coupling rest on a further run, with no atom moved. All the others leave it out.", "The hull is built from a list of measured and predicted phases of these elements, in the same method. Most of those were relaxed by a learned potential and then loosely by DFT, which in a few left the potential's cell as it was.", "In our tests the cohesive energies of 22 transition metals missed by 0.4 eV per atom on average, and a compound carries its elements' errors in proportion.", "A label such as Sc1 counts that element's sites, in the structure's order.", "The formation energy is relative to hcp Sc (ferromagnetic in r²SCAN, unlike the real metal; the moments lower that metal by about 40 meV per Sc atom), N₂ molecules and trigonal Te.", "Our list of phases has no other structure of this formula, so none was compared.", "With spin–orbit coupling a gap in r²SCAN is usually too narrow, so it needn't be nearer the real one than the gap without."], "caution": "Some of these results are doubtful; see the notes after them.", "values": {"formation_energy_eV_per_atom": -1.574, "energy_above_hull_meV_per_atom": 80, "cohesive_energy_eV_per_atom": 4.96, "band_gap_eV": 0.85, "gap_is_direct": true, "least_direct_gap_eV": 0.85, "density_g_per_cm3": 5.19, "volume_Å3_per_atom": 24.29, "magnetic_order": "none", "formation_energy_with_spin_orbit_eV_per_atom": -1.567, "band_gap_with_spin_orbit_eV": 0.7, "least_direct_gap_with_spin_orbit_eV": 0.7, "dimensions_of_bonding": 3, "is_polar": false, "nearest_neighbours_Å": {"Sc–N": 2.07, "Sc–Te": 2.89}, "neighbours": {"Sc1": "2 N at 2.09 and 2.12 Å (87° apart), 4 Te at 3.03 to 3.32 Å and 1 Sc at 3.06 Å [ScN₂Te₄ trigonal prism; 1 more Te at 3.82 Å]", "Sc2 and Sc3": "1 N at 2.07 Å and 5 Te at 2.89 to 3.13 Å [ScNTe₅ octahedron, uneven bonds, angles 75 to 121°]", "N": "4 Sc (2 at 2.07, 1 at 2.09 and 1 at 2.12 Å)", "Te1": "5 Sc at 2.90 to 3.08 Å", "Te2": "4 Sc at 2.89 to 3.13 Å", "Te3": "5 Sc at 2.91 to 3.32 Å"}, "lowest_mixture_of_other_formulas": [{"formula": "Sc2Te3", "space_group": "Fddd", "share_of_atoms": 0.714, "formation_energy_eV_per_atom": -1.443, "structure_is_from": "the Materials Project"}, {"formula": "ScN", "space_group": "Fm-3m", "share_of_atoms": 0.286, "formation_energy_eV_per_atom": -2.18, "structure_is_from": "the Materials Project"}], "energy_above_that_mixture_meV_per_atom": 80}, "structure": {"cell": {"a": 7.679, "b": 11.37, "c": 8.217, "beta": 108.58}, "sites": [["Sc", "4e", 0.0963, 0.0227, 0.3664], ["Sc", "4e", 0.2636, 0.7085, 0.1417], ["Sc", "4e", 0.3378, 0.0836, 0.7915], ["N", "4e", 0.1739, 0.5357, 0.1207], ["Te", "4e", 0.0096, 0.2339, 0.6944], ["Te", "4e", 0.2777, 0.5192, 0.5924], ["Te", "4e", 0.4528, 0.2007, 0.523]], "relaxed_in": "r²SCAN", "before_relaxation": {"source": "a guess, made by putting other elements into another crystal's structure, and relaxing or resizing it with learned potentials", "space_group": "P2_1/c", "cell": {"a": 7.698, "b": 11.374, "c": 8.232, "beta": 108.62}, "sites": [["Sc", "4e", 0.0979, 0.0261, 0.3689], ["Sc", "4e", 0.2634, 0.7102, 0.1385], ["Sc", "4e", 0.3363, 0.0831, 0.7947], ["N", "4e", 0.1754, 0.5362, 0.1214], ["Te", "4e", 0.0095, 0.2335, 0.6978], ["Te", "4e", 0.2778, 0.5195, 0.5951], ["Te", "4e", 0.4556, 0.2041, 0.5288]]}}, "notes_on_the_results": {"notes": ["Through its 2 N and 4 Te, Sc1 shares edges with 7 Sc, and corners with 7 Sc (Sc–Te–Sc 117 to 162°). Through its 1 N and 5 Te, Sc2 shares a face with 1 Sc, edges with 5 Sc, and corners with 9 Sc (Sc–N/Te–Sc 106 to 144°). Through its 1 N and 5 Te, Sc3 shares a face with 1 Sc, edges with 4 Sc, and corners with 10 Sc (Sc–N/Te–Sc 106 to 144°).", "The relaxed crystal is itself among the listed phases, one built by analogy with a form of Y₃NTe₃.", "No moments survive from a start with parallel spins.", "The band gap is direct, at Γ.", "Its band edges weren't searched for again with spin–orbit coupling, so its gap with that may be too wide.", "Without spin–orbit coupling, a narrow gap in r²SCAN of a compound of Sb, Te, Hg or Tl can be too wide as well as too narrow."]}, "run_times": {"relaxation_and_ground_state": ["The learned potential PET-MAD, first guess at the structure, which DFT may not use (28 atoms): 13 s on 4 vCPUs (AMD EPYC).", "r²SCAN single point, 3 runs (28 atoms): from 14 s (20 k-points, spin-polarised) to 20 s (64 k-points) on 16 vCPUs (AMD EPYC), summing to 49 s.", "r²SCAN single point (28 atoms, 20 k-points): 48 s on 4 vCPUs (Intel Xeon).", "r²SCAN relaxation (28 atoms, 36 k-points, 5 steps): 45 s on 16 vCPUs (Intel Xeon).", "r²SCAN single point with band energies, 2 runs (28 atoms, 40 k-points): 16 s (bands at 15 k-points) and 41 s (bands at 85 k-points) on 16 vCPUs (AMD EPYC).", "r²SCAN+SOC single point with band energies (28 atoms, 20 k-points, bands at 12 k-points): 42 s on 16 vCPUs (AMD EPYC).", "Together these used 56 vCPU-minutes."]}}